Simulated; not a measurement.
{"material": "amorphous In₀.₆La₀.₄O₁.₅ on GaN", "family": "amorphous insulators on GaN and silicon carbide", "design": {"channel": "GaN", "host": "In", "guest": "La", "share": 0.4, "nitrogen": 0}, "what": "one periodic stack of amorphous In₀.₆La₀.₄O₁.₅ and GaN(0001), with two interfaces", "formula": "Ga120In26La18H18N120O75", "method": "Quenched from the melt with the learned potential PET-MAD, and partly relaxed in r²SCAN with the channel's inner planes held. The barriers use this stack's line-up, HSE06 edges for the channel, and dielectric-dependent PBE0 edges for the vibrating glass. The channel is two mirrored halves, whose backs are capped with hydrogen and face each other across a gap.", "check_against_measurements": {"summary": "Barriers for holes were compared with 18 photoemission values from three groups, mostly of simple oxides on GaN. A change of insulator within one group's values was 0.63 eV off, against 1.03 eV for predicting no change, but among the metal oxides alone it was hardly better than predicting no change. Barriers for electrons failed the same check (1.6 eV off, no better than no change), and oxynitrides, the interface's own dipole and the other properties are unchecked.", "properties": {"barrier for holes": {"bar": "missed, with an error in a change of 0.63 eV, where 0.5 was allowed and predicting no change gives 1.03", "least_change_taken_as_resolved": "0.65 eV"}}, "failed": {"barrier for electrons": "an error in a change of 1.63 eV, against a bar of 0.50 and 1.60 for predicting no change"}}, "known_limit": "Against 12 measured cases on GaN and SiC, ten of this method's conduction edges were within about 0.8 eV, as often high as low. MgO's was about 3 eV too low, and that of an oxide of Al and Ti 1.5 eV too high. So a change in the barrier for electrons between insulators was no better than predicting none.", "caveats": ["By our own rule, a cell is partly crystallised if its cations' strongest Bragg peak is over half a perfect crystal's. Glassy ones have 0.15 to 0.4 of it, and some lie between.", "The hybrid's gaps of these glasses can miss those of real films by about 2 eV either way. Silica's is 9.9 eV against a measured 8.9 (Afanas'ev and Stesmans, 2000), and MgO's barriers on GaN are 2.3 eV for holes and 0.1 for electrons, against a measured 1.2 and 2.8 (Supardan and colleagues, 2019)."], "quench_ps": 13.8, "partly_crystallised": false, "strongest_bragg_peak_of_the_cations": 0.25, "barriers_ev": {"electrons": -0.564, "holes": 0.978}, "r2scan_gap_at_one_k_point_ev": 1.648, "largest_force_left_ev_angstrom": 0.109, "structure_from_learned_potential": {"lattice_angstrom": [[9.567, 5.524, 0.0], [-9.567, 5.524, 0.0], [0.0, 0.0, 47.993]], "sites_fractional": [["Ga", 0.0003, 0.4991, 0.5849], ["Ga", 0.1722, 0.832, 0.5851], ["Ga", 0.0029, 0.0002, 0.5856], ["Ga", 0.1641, 0.3302, 0.5843], ["Ga", 0.3344, 0.6643, 0.5839], ["Ga", 0.3377, 0.1666, 0.5868], ["Ga", 0.5001, 0.5002, 0.5829], ["Ga", 0.6694, 0.8353, 0.584], ["Ga", 0.4981, 0.9976, 0.5826], ["Ga", 0.6704, 0.3447, 0.5842], ["Ga", 0.8425, 0.6703, 0.5839], ["Ga", 0.8291, 0.1681, 0.5849], ["N", 0.1683, 0.6646, 0.571], ["N", 0.3331, 0.001, 0.5711], ["N", 0.1696, 0.1654, 0.572], ["N", 0.3311, 0.4966, 0.5709], ["N", 0.5019, 0.8313, 0.5706], ["N", 0.4998, 0.3338, 0.5709], ["N", 0.6714, 0.668, 0.5717], ["N", 0.836, 0.0022, 0.5719], ["N", 0.6648, 0.1712, 0.5715], ["N", 0.8385, 0.5044, 0.5703], ["N", 0.0064, 0.8371, 0.5715], ["N", 0.9988, 0.3317, 0.5713], ["Ga", 0.1666, 0.6664, 0.5307], ["Ga", 0.3326, 0.0005, 0.5307], ["Ga", 0.1675, 0.1662, 0.5312], ["Ga", 0.3326, 0.4993, 0.5303], ["Ga", 0.5001, 0.8327, 0.5302], ["Ga", 0.4995, 0.3325, 0.5305], ["Ga", 0.6676, 0.6669, 0.5306], ["Ga", 0.8343, 0.0007, 0.5309], ["Ga", 0.6668, 0.1677, 0.5307], ["Ga", 0.8342, 0.5005, 0.5302], ["Ga", 0.0013, 0.8343, 0.5308], ["Ga", 0.9999, 0.3332, 0.5307], ["N", 0.0, 0.5, 0.5172], ["N", 0.1667, 0.8333, 0.5172], ["N", 0.0, 0.0, 0.5172], ["N", 0.1667, 0.3333, 0.5172], ["N", 0.3333, 0.6667, 0.5172], ["N", 0.3333, 0.1667, 0.5172], ["N", 0.5, 0.5, 0.5172], ["N", 0.6667, 0.8333, 0.5172], ["N", 0.5, 0.0, 0.5172], ["N", 0.6667, 0.3333, 0.5172], ["N", 0.8333, 0.6667, 0.5172], ["N", 0.8333, 0.1667, 0.5172], ["Ga", 0.0, 0.5, 0.4764], ["Ga", 0.1667, 0.8333, 0.4764], ["Ga", 0.0, 0.0, 0.4764], ["Ga", 0.1667, 0.3333, 0.4764], ["Ga", 0.3333, 0.6667, 0.4764], ["Ga", 0.3333, 0.1667, 0.4764], ["Ga", 0.5, 0.5, 0.4764], ["Ga", 0.6667, 0.8333, 0.4764], ["Ga", 0.5, 0.0, 0.4764], ["Ga", 0.6667, 0.3333, 0.4764], ["Ga", 0.8333, 0.6667, 0.4764], ["Ga", 0.8333, 0.1667, 0.4764], ["N", 0.1667, 0.6667, 0.463], ["N", 0.3333, 1.0, 0.463], ["N", 0.1667, 0.1667, 0.463], ["N", 0.3333, 0.5, 0.463], ["N", 0.5, 0.8333, 0.463], ["N", 0.5, 0.3333, 0.463], ["N", 0.6667, 0.6667, 0.463], ["N", 0.8333, 1.0, 0.463], ["N", 0.6667, 0.1667, 0.463], ["N", 0.8333, 0.5, 0.463], ["N", 0.0, 0.8333, 0.463], ["N", 1.0, 0.3333, 0.463], ["Ga", 0.1667, 0.6667, 0.4223], ["Ga", 0.3333, 1.0, 0.4223], ["Ga", 0.1667, 0.1667, 0.4223], ["Ga", 0.3333, 0.5, 0.4223], ["Ga", 0.5, 0.8333, 0.4223], ["Ga", 0.5, 0.3333, 0.4223], ["Ga", 0.6667, 0.6667, 0.4223], ["Ga", 0.8333, 1.0, 0.4223], ["Ga", 0.6667, 0.1667, 0.4223], ["Ga", 0.8333, 0.5, 0.4223], ["Ga", 0.0, 0.8333, 0.4223], ["Ga", 1.0, 0.3333, 0.4223], ["N", 0.0, 0.5, 0.4089], ["N", 0.1667, 0.8333, 0.4089], ["N", 0.0, 0.0, 0.4089], ["N", 0.1667, 0.3333, 0.4089], ["N", 0.3333, 0.6667, 0.4089], ["N", 0.3333, 0.1667, 0.4089], ["N", 0.5, 0.5, 0.4089], ["N", 0.6667, 0.8333, 0.4089], ["N", 0.5, 0.0, 0.4089], ["N", 0.6667, 0.3333, 0.4089], ["N", 0.8333, 0.6667, 0.4089], ["N", 0.8333, 0.1667, 0.4089], ["Ga", 0.0, 0.5, 0.3682], ["Ga", 0.1667, 0.8333, 0.3682], ["Ga", 0.0, 0.0, 0.3682], ["Ga", 0.1667, 0.3333, 0.3682], ["Ga", 0.3333, 0.6667, 0.3682], ["Ga", 0.3333, 0.1667, 0.3682], ["Ga", 0.5, 0.5, 0.3682], ["Ga", 0.6667, 0.8333, 0.3682], ["Ga", 0.5, 0.0, 0.3682], ["Ga", 0.6667, 0.3333, 0.3682], ["Ga", 0.8333, 0.6667, 0.3682], ["Ga", 0.8333, 0.1667, 0.3682], ["N", 0.1667, 0.6667, 0.3548], ["N", 0.3333, 1.0, 0.3548], ["N", 0.1667, 0.1667, 0.3548], ["N", 0.3333, 0.5, 0.3548], ["N", 0.5, 0.8333, 0.3548], ["N", 0.5, 0.3333, 0.3548], ["N", 0.6667, 0.6667, 0.3548], ["N", 0.8333, 1.0, 0.3548], ["N", 0.6667, 0.1667, 0.3548], ["N", 0.8333, 0.5, 0.3548], ["N", 0.0, 0.8333, 0.3548], ["N", 1.0, 0.3333, 0.3548], ["H", 0.3333, 1.0, 0.3336], ["H", 0.1667, 0.1667, 0.3336], ["H", 0.3333, 0.5, 0.3336], ["H", 0.5, 0.8333, 0.3336], ["H", 0.6667, 0.6667, 0.3336], ["H", 0.6667, 0.1667, 0.3336], ["H", 0.8333, 0.5, 0.3336], ["H", 0.0, 0.8333, 0.3336], ["H", 1.0, 0.3333, 0.3336], ["Ga", 0.9944, 0.4947, 0.9991], ["Ga", 0.165, 0.8375, 0.9995], ["Ga", 0.9991, 0.0021, 0.0076], ["Ga", 0.1629, 0.3352, 0.9956], ["Ga", 0.3363, 0.6658, 0.9996], ["Ga", 0.3363, 0.1647, 0.0], ["Ga", 0.4923, 0.4939, 0.9985], ["Ga", 0.6686, 0.8292, 0.0009], ["Ga", 0.4968, 0.9979, 0.002], ["Ga", 0.6652, 0.333, 0.0019], ["Ga", 0.8306, 0.664, 0.9983], ["Ga", 0.8249, 0.162, 0.9981], ["N", 0.165, 0.6662, 0.0115], ["N", 0.3289, 0.9973, 0.0144], ["N", 0.1678, 0.17, 0.0121], ["N", 0.3268, 0.496, 0.0127], ["N", 0.5017, 0.831, 0.0137], ["N", 0.4973, 0.3325, 0.014], ["N", 0.6638, 0.6598, 0.013], ["N", 0.8313, 0.9995, 0.0141], ["N", 0.6641, 0.1646, 0.0143], ["N", 0.8347, 0.5025, 0.0135], ["N", 0.9956, 0.8319, 0.0132], ["N", 0.9956, 0.3287, 0.0118], ["Ga", 0.1666, 0.6663, 0.0532], ["Ga", 0.3327, 0.9997, 0.0545], ["Ga", 0.1694, 0.1701, 0.0541], ["Ga", 0.3325, 0.4993, 0.0534], ["Ga", 0.4998, 0.8326, 0.0542], ["Ga", 0.5, 0.3339, 0.0541], ["Ga", 0.6661, 0.6648, 0.0536], ["Ga", 0.8312, 0.0003, 0.055], ["Ga", 0.6669, 0.1666, 0.0544], ["Ga", 0.834, 0.5006, 0.054], ["Ga", 0.9993, 0.8309, 0.0547], ["Ga", 0.9999, 0.3326, 0.053], ["N", 0.0, 0.5, 0.0675], ["N", 0.1667, 0.8333, 0.0675], ["N", 0.0, 0.0, 0.0675], ["N", 0.1667, 0.3333, 0.0675], ["N", 0.3333, 0.6667, 0.0675], ["N", 0.3333, 0.1667, 0.0675], ["N", 0.5, 0.5, 0.0675], ["N", 0.6667, 0.8333, 0.0675], ["N", 0.5, 0.0, 0.0675], ["N", 0.6667, 0.3333, 0.0675], ["N", 0.8333, 0.6667, 0.0675], ["N", 0.8333, 0.1667, 0.0675], ["Ga", 0.0, 0.5, 0.1082], ["Ga", 0.1667, 0.8333, 0.1082], ["Ga", 0.0, 0.0, 0.1082], ["Ga", 0.1667, 0.3333, 0.1082], ["Ga", 0.3333, 0.6667, 0.1082], ["Ga", 0.3333, 0.1667, 0.1082], ["Ga", 0.5, 0.5, 0.1082], ["Ga", 0.6667, 0.8333, 0.1082], ["Ga", 0.5, 0.0, 0.1082], ["Ga", 0.6667, 0.3333, 0.1082], ["Ga", 0.8333, 0.6667, 0.1082], ["Ga", 0.8333, 0.1667, 0.1082], ["N", 0.1667, 0.6667, 0.1216], ["N", 0.3333, 1.0, 0.1216], ["N", 0.1667, 0.1667, 0.1216], ["N", 0.3333, 0.5, 0.1216], ["N", 0.5, 0.8333, 0.1216], ["N", 0.5, 0.3333, 0.1216], ["N", 0.6667, 0.6667, 0.1216], ["N", 0.8333, 1.0, 0.1216], ["N", 0.6667, 0.1667, 0.1216], ["N", 0.8333, 0.5, 0.1216], ["N", 0.0, 0.8333, 0.1216], ["N", 1.0, 0.3333, 0.1216], ["Ga", 0.1667, 0.6667, 0.1623], ["Ga", 0.3333, 1.0, 0.1623], ["Ga", 0.1667, 0.1667, 0.1623], ["Ga", 0.3333, 0.5, 0.1623], ["Ga", 0.5, 0.8333, 0.1623], ["Ga", 0.5, 0.3333, 0.1623], ["Ga", 0.6667, 0.6667, 0.1623], ["Ga", 0.8333, 1.0, 0.1623], ["Ga", 0.6667, 0.1667, 0.1623], ["Ga", 0.8333, 0.5, 0.1623], ["Ga", 0.0, 0.8333, 0.1623], ["Ga", 1.0, 0.3333, 0.1623], ["N", 0.0, 0.5, 0.1757], ["N", 0.1667, 0.8333, 0.1757], ["N", 0.0, 0.0, 0.1757], ["N", 0.1667, 0.3333, 0.1757], ["N", 0.3333, 0.6667, 0.1757], ["N", 0.3333, 0.1667, 0.1757], ["N", 0.5, 0.5, 0.1757], ["N", 0.6667, 0.8333, 0.1757], ["N", 0.5, 0.0, 0.1757], ["N", 0.6667, 0.3333, 0.1757], ["N", 0.8333, 0.6667, 0.1757], ["N", 0.8333, 0.1667, 0.1757], ["Ga", 0.0, 0.5, 0.2165], ["Ga", 0.1667, 0.8333, 0.2165], ["Ga", 0.0, 0.0, 0.2165], ["Ga", 0.1667, 0.3333, 0.2165], ["Ga", 0.3333, 0.6667, 0.2165], ["Ga", 0.3333, 0.1667, 0.2165], ["Ga", 0.5, 0.5, 0.2165], ["Ga", 0.6667, 0.8333, 0.2165], ["Ga", 0.5, 0.0, 0.2165], ["Ga", 0.6667, 0.3333, 0.2165], ["Ga", 0.8333, 0.6667, 0.2165], ["Ga", 0.8333, 0.1667, 0.2165], ["N", 0.1667, 0.6667, 0.2298], ["N", 0.3333, 1.0, 0.2298], ["N", 0.1667, 0.1667, 0.2298], ["N", 0.3333, 0.5, 0.2298], ["N", 0.5, 0.8333, 0.2298], ["N", 0.5, 0.3333, 0.2298], ["N", 0.6667, 0.6667, 0.2298], ["N", 0.8333, 1.0, 0.2298], ["N", 0.6667, 0.1667, 0.2298], ["N", 0.8333, 0.5, 0.2298], ["N", 0.0, 0.8333, 0.2298], ["N", 1.0, 0.3333, 0.2298], ["H", 0.3333, 1.0, 0.2511], ["H", 0.1667, 0.1667, 0.2511], ["H", 0.3333, 0.5, 0.2511], ["H", 0.5, 0.8333, 0.2511], ["H", 0.6667, 0.6667, 0.2511], ["H", 0.6667, 0.1667, 0.2511], ["H", 0.8333, 0.5, 0.2511], ["H", 0.0, 0.8333, 0.2511], ["H", 1.0, 0.3333, 0.2511], ["O", 0.1552, 0.3119, 0.6233], ["La", 0.0245, 0.3409, 0.7129], ["O", 0.7801, 0.2974, 0.9117], ["O", 0.621, 0.461, 0.9171], ["O", 0.5217, 0.6564, 0.7178], ["O", 0.0482, 0.6981, 0.7656], ["O", 0.3303, 0.0018, 0.8322], ["O", 0.1213, 0.9475, 0.6863], ["O", 0.6236, 0.9792, 0.6749], ["O", 0.176, 0.8151, 0.6231], ["O", 0.6819, 0.384, 0.6219], ["O", 0.4692, 0.4855, 0.9608], ["O", 0.6069, 0.3129, 0.8582], ["In", 0.8141, 0.478, 0.9365], ["La", 0.3671, 0.2312, 0.8494], ["La", 0.3229, 0.5608, 0.901], ["O", 0.2222, 0.0758, 0.7724], ["O", 0.6653, 0.8282, 0.6235], ["In", 0.7167, 0.6701, 0.717], ["O", 0.4914, 0.1437, 0.6904], ["O", 0.3495, 0.1584, 0.9623], ["La", 0.702, 0.561, 0.8754], ["O", 0.1563, 0.2469, 0.7357], ["O", 0.6826, 0.8233, 0.9628], ["In", 0.6628, 0.3144, 0.715], ["In", 0.4894, 0.9368, 0.8154], ["In", 0.3379, 0.3397, 0.6419], ["La", 0.6749, 0.8878, 0.8769], ["O", 0.8604, 0.6889, 0.6232], ["O", 0.3542, 0.1171, 0.8966], ["O", 0.605, 0.8396, 0.7985], ["In", 0.8311, 0.5745, 0.7701], ["In", 0.7625, 0.0082, 0.7067], ["O", 0.7864, 0.3541, 0.6792], ["In", 0.0526, 0.8628, 0.6472], ["O", 0.6964, 0.6708, 0.7653], ["O", 0.1313, 0.4461, 0.8712], ["La", 0.0199, 0.2989, 0.8302], ["O", 0.5949, 0.0274, 0.8511], ["In", 0.9698, 0.1574, 0.6424], ["O", 0.8208, 0.6099, 0.8134], ["In", 0.546, 0.7508, 0.7585], ["O", 0.8026, 0.1297, 0.961], ["In", 0.166, 0.6776, 0.9472], ["O", 0.5391, 0.7188, 0.9136], ["O", 0.7989, 0.5372, 0.7268], ["La", 0.1123, 0.8297, 0.8121], ["In", 0.3345, 0.5654, 0.6975], ["O", 0.8324, 0.6658, 0.959], ["La", 0.3586, 0.3431, 0.7742], ["O", 0.8734, 0.3987, 0.8455], ["In", 0.7332, 0.2216, 0.8711], ["La", 0.6092, 0.1807, 0.6468], ["O", 0.1081, 0.7627, 0.8564], ["In", 0.3862, 0.042, 0.7649], ["O", 0.9163, 0.1711, 0.7845], ["O", 0.5863, 0.9351, 0.7363], ["O", 0.028, 0.6715, 0.6697], ["O", 0.1549, 0.3266, 0.957], ["In", 0.1682, 0.6294, 0.6461], ["O", 0.3263, 0.8376, 0.7856], ["O", 0.7942, 0.776, 0.9022], ["O", 0.1492, 0.4714, 0.6751], ["La", 0.0858, 0.7404, 0.7155], ["In", 0.0363, 0.5676, 0.8727], ["O", 0.7956, 0.3773, 0.7812], ["In", 0.4989, 0.8334, 0.643], ["O", 0.4953, 0.5107, 0.6215], ["O", 0.4781, 0.984, 0.9643], ["O", 0.3632, 0.1822, 0.6252], ["O", 0.9922, 0.4945, 0.6229], ["O", 0.8377, 0.8884, 0.7248], ["In", 0.2037, 0.6202, 0.7733], ["O", 0.4094, 0.4467, 0.8714], ["O", 0.4087, 0.7344, 0.8615], ["La", 0.2811, 0.1551, 0.7066], ["O", 0.6748, 0.334, 0.9645], ["In", 0.4582, 0.9422, 0.7035], ["O", 0.4895, 0.9834, 0.6204], ["O", 0.563, 0.1115, 0.7892], ["O", 0.3749, 0.5721, 0.7755], ["O", 0.1386, 0.8357, 0.9612], ["La", 0.5429, 0.1636, 0.9326], ["In", 0.7452, 0.7568, 0.8083], ["La", 0.3461, 0.9091, 0.8767], ["O", 0.8667, 0.136, 0.8742], ["O", 0.3393, 0.6592, 0.6225], ["In", 0.6438, 0.6407, 0.9396], ["O", 0.5562, 0.9795, 0.9078], ["In", 0.847, 0.5137, 0.6499], ["O", 0.001, 0.998, 0.625], ["La", 0.0022, 0.8607, 0.9228], ["O", 0.7332, 0.6176, 0.6759], ["O", 0.922, 0.6086, 0.9023], ["La", 0.9971, 0.038, 0.7638], ["La", 0.3846, 0.5675, 0.8305], ["O", 0.4849, 0.2547, 0.7416], ["O", 0.8103, 0.1639, 0.623], ["O", 0.7796, 0.2069, 0.727], ["In", 0.7475, 0.1749, 0.7697], ["O", 0.1522, 0.5307, 0.8119], ["O", 0.2172, 0.7004, 0.9061], ["La", 0.9462, 0.2171, 0.9261], ["O", 0.5089, 0.3718, 0.809], ["O", 0.9512, 0.9109, 0.804], ["In", 0.5363, 0.8597, 0.9438], ["O", 0.3442, 0.6792, 0.9604], ["La", 0.3034, 0.268, 0.9313], ["In", 0.6735, 0.6617, 0.6398], ["O", 0.1876, 0.5846, 0.7295], ["O", 0.9925, 0.4936, 0.9595], ["O", 0.6445, 0.7005, 0.8459], ["O", 0.9466, 0.144, 0.6845], ["O", 0.353, 0.7574, 0.678], ["O", 0.0677, 0.0886, 0.921], ["In", 0.702, 0.3836, 0.8187], ["O", 0.3504, 0.3771, 0.6837], ["O", 0.299, 0.9343, 0.7276], ["O", 0.234, 0.3092, 0.8183]]}, "structure_after_r2scan": {"lattice_angstrom": [[9.567, 5.524, 0.0], [-9.567, 5.524, 0.0], [0.0, 0.0, 47.993]], "sites_fractional": [["Ga", 0.0008, 0.4998, 0.585], ["Ga", 0.1733, 0.8331, 0.5852], ["Ga", 0.0039, 0.001, 0.5856], ["Ga", 0.1649, 0.3317, 0.5842], ["Ga", 0.3355, 0.6657, 0.584], ["Ga", 0.3377, 0.1677, 0.5868], ["Ga", 0.501, 0.5013, 0.583], ["Ga", 0.6701, 0.8369, 0.584], ["Ga", 0.499, 0.9995, 0.5829], ["Ga", 0.6712, 0.3457, 0.5842], ["Ga", 0.8438, 0.6716, 0.5839], ["Ga", 0.8296, 0.1691, 0.5848], ["N", 0.1691, 0.6655, 0.5711], ["N", 0.3339, 0.0023, 0.5712], ["N", 0.17, 0.1667, 0.5719], ["N", 0.3324, 0.4982, 0.5709], ["N", 0.5027, 0.833, 0.5707], ["N", 0.5005, 0.335, 0.571], ["N", 0.6723, 0.6694, 0.5718], ["N", 0.837, 0.0033, 0.5719], ["N", 0.6654, 0.1724, 0.5715], ["N", 0.8391, 0.5054, 0.5704], ["N", 0.0075, 0.8381, 0.5715], ["N", 0.9995, 0.3329, 0.5713], ["Ga", 0.1667, 0.6665, 0.5307], ["Ga", 0.3328, 0.0007, 0.5307], ["Ga", 0.1676, 0.1664, 0.5311], ["Ga", 0.3326, 0.4995, 0.5304], ["Ga", 0.5002, 0.8331, 0.5302], ["Ga", 0.4995, 0.3326, 0.5306], ["Ga", 0.6677, 0.6671, 0.5306], ["Ga", 0.8344, 0.0009, 0.5309], ["Ga", 0.6667, 0.1679, 0.5307], ["Ga", 0.8343, 0.5007, 0.5302], ["Ga", 0.0015, 0.8345, 0.5308], ["Ga", 0.0, 0.3335, 0.5307], ["N", 0.0, 0.5, 0.5172], ["N", 0.1667, 0.8333, 0.5172], ["N", 0.0, 0.0, 0.5172], ["N", 0.1667, 0.3333, 0.5172], ["N", 0.3333, 0.6667, 0.5172], ["N", 0.3333, 0.1667, 0.5172], ["N", 0.5, 0.5, 0.5172], ["N", 0.6667, 0.8333, 0.5172], ["N", 0.5, 0.0, 0.5172], ["N", 0.6667, 0.3333, 0.5172], ["N", 0.8333, 0.6667, 0.5172], ["N", 0.8333, 0.1667, 0.5172], ["Ga", 0.0, 0.5, 0.4764], ["Ga", 0.1667, 0.8333, 0.4764], ["Ga", 0.0, 0.0, 0.4764], ["Ga", 0.1667, 0.3333, 0.4764], ["Ga", 0.3333, 0.6667, 0.4764], ["Ga", 0.3333, 0.1667, 0.4764], ["Ga", 0.5, 0.5, 0.4764], ["Ga", 0.6667, 0.8333, 0.4764], ["Ga", 0.5, 0.0, 0.4764], ["Ga", 0.6667, 0.3333, 0.4764], ["Ga", 0.8333, 0.6667, 0.4764], ["Ga", 0.8333, 0.1667, 0.4764], ["N", 0.1667, 0.6667, 0.463], ["N", 0.3333, 1.0, 0.463], ["N", 0.1667, 0.1667, 0.463], ["N", 0.3333, 0.5, 0.463], ["N", 0.5, 0.8333, 0.463], ["N", 0.5, 0.3333, 0.463], ["N", 0.6667, 0.6667, 0.463], ["N", 0.8333, 1.0, 0.463], ["N", 0.6667, 0.1667, 0.463], ["N", 0.8333, 0.5, 0.463], ["N", 0.0, 0.8333, 0.463], ["N", 1.0, 0.3333, 0.463], ["Ga", 0.1667, 0.6667, 0.4223], ["Ga", 0.3333, 1.0, 0.4223], ["Ga", 0.1667, 0.1667, 0.4223], ["Ga", 0.3333, 0.5, 0.4223], ["Ga", 0.5, 0.8333, 0.4223], ["Ga", 0.5, 0.3333, 0.4223], ["Ga", 0.6667, 0.6667, 0.4223], ["Ga", 0.8333, 1.0, 0.4223], ["Ga", 0.6667, 0.1667, 0.4223], ["Ga", 0.8333, 0.5, 0.4223], ["Ga", 0.0, 0.8333, 0.4223], ["Ga", 1.0, 0.3333, 0.4223], ["N", 0.0, 0.5, 0.4089], ["N", 0.1667, 0.8333, 0.4089], ["N", 0.0, 0.0, 0.4089], ["N", 0.1667, 0.3333, 0.4089], ["N", 0.3333, 0.6667, 0.4089], ["N", 0.3333, 0.1667, 0.4089], ["N", 0.5, 0.5, 0.4089], ["N", 0.6667, 0.8333, 0.4089], ["N", 0.5, 0.0, 0.4089], ["N", 0.6667, 0.3333, 0.4089], ["N", 0.8333, 0.6667, 0.4089], ["N", 0.8333, 0.1667, 0.4089], ["Ga", 0.0, 0.5, 0.3682], ["Ga", 0.1667, 0.8333, 0.3682], ["Ga", 0.0, 0.0, 0.3682], ["Ga", 0.1667, 0.3333, 0.3682], ["Ga", 0.3333, 0.6667, 0.3682], ["Ga", 0.3333, 0.1667, 0.3682], ["Ga", 0.5, 0.5, 0.3682], ["Ga", 0.6667, 0.8333, 0.3682], ["Ga", 0.5, 0.0, 0.3682], ["Ga", 0.6667, 0.3333, 0.3682], ["Ga", 0.8333, 0.6667, 0.3682], ["Ga", 0.8333, 0.1667, 0.3682], ["N", 0.1667, 0.6667, 0.3548], ["N", 0.3333, 1.0, 0.3548], ["N", 0.1667, 0.1667, 0.3548], ["N", 0.3333, 0.5, 0.3548], ["N", 0.5, 0.8333, 0.3548], ["N", 0.5, 0.3333, 0.3548], ["N", 0.6667, 0.6667, 0.3548], ["N", 0.8333, 1.0, 0.3548], ["N", 0.6667, 0.1667, 0.3548], ["N", 0.8333, 0.5, 0.3548], ["N", 0.0, 0.8333, 0.3548], ["N", 1.0, 0.3333, 0.3548], ["H", 0.3333, 1.0, 0.3336], ["H", 0.1667, 0.1667, 0.3336], ["H", 0.3333, 0.5, 0.3336], ["H", 0.5, 0.8333, 0.3336], ["H", 0.6667, 0.6667, 0.3336], ["H", 0.6667, 0.1667, 0.3336], ["H", 0.8333, 0.5, 0.3336], ["H", 0.0, 0.8333, 0.3336], ["H", 1.0, 0.3333, 0.3336], ["Ga", 0.9947, 0.4948, 0.9991], ["Ga", 0.165, 0.8372, 0.9993], ["Ga", 0.9991, 0.0021, 0.0069], ["Ga", 0.1633, 0.3357, 0.9958], ["Ga", 0.336, 0.6662, 0.9999], ["Ga", 0.3371, 0.165, 0.9997], ["Ga", 0.4927, 0.4941, 0.9991], ["Ga", 0.6682, 0.8291, 0.0015], ["Ga", 0.4974, 0.9984, 0.002], ["Ga", 0.6658, 0.3325, 0.0017], ["Ga", 0.8304, 0.6633, 0.9985], ["Ga", 0.8259, 0.1623, 0.9977], ["N", 0.1648, 0.6664, 0.0117], ["N", 0.3292, 0.9974, 0.0143], ["N", 0.1685, 0.17, 0.012], ["N", 0.327, 0.4965, 0.013], ["N", 0.5014, 0.8313, 0.014], ["N", 0.4981, 0.3322, 0.014], ["N", 0.6642, 0.6599, 0.0134], ["N", 0.8318, 0.9999, 0.0141], ["N", 0.6651, 0.1645, 0.0143], ["N", 0.8349, 0.502, 0.0135], ["N", 0.9959, 0.832, 0.0132], ["N", 0.996, 0.3291, 0.0119], ["Ga", 0.1664, 0.6663, 0.0531], ["Ga", 0.3328, 0.9998, 0.0543], ["Ga", 0.1693, 0.17, 0.0539], ["Ga", 0.3323, 0.4993, 0.0534], ["Ga", 0.4997, 0.8327, 0.0543], ["Ga", 0.5001, 0.3338, 0.0541], ["Ga", 0.6661, 0.6647, 0.0537], ["Ga", 0.8315, 0.0006, 0.0548], ["Ga", 0.667, 0.1666, 0.0542], ["Ga", 0.834, 0.5006, 0.0539], ["Ga", 0.9992, 0.8312, 0.0545], ["Ga", 0.9997, 0.3326, 0.0528], ["N", 0.0, 0.5, 0.0675], ["N", 0.1667, 0.8333, 0.0675], ["N", 0.0, 0.0, 0.0675], ["N", 0.1667, 0.3333, 0.0675], ["N", 0.3333, 0.6667, 0.0675], ["N", 0.3333, 0.1667, 0.0675], ["N", 0.5, 0.5, 0.0675], ["N", 0.6667, 0.8333, 0.0675], ["N", 0.5, 0.0, 0.0675], ["N", 0.6667, 0.3333, 0.0675], ["N", 0.8333, 0.6667, 0.0675], ["N", 0.8333, 0.1667, 0.0675], ["Ga", 0.0, 0.5, 0.1082], ["Ga", 0.1667, 0.8333, 0.1082], ["Ga", 0.0, 0.0, 0.1082], ["Ga", 0.1667, 0.3333, 0.1082], ["Ga", 0.3333, 0.6667, 0.1082], ["Ga", 0.3333, 0.1667, 0.1082], ["Ga", 0.5, 0.5, 0.1082], ["Ga", 0.6667, 0.8333, 0.1082], ["Ga", 0.5, 0.0, 0.1082], ["Ga", 0.6667, 0.3333, 0.1082], ["Ga", 0.8333, 0.6667, 0.1082], ["Ga", 0.8333, 0.1667, 0.1082], ["N", 0.1667, 0.6667, 0.1216], ["N", 0.3333, 1.0, 0.1216], ["N", 0.1667, 0.1667, 0.1216], ["N", 0.3333, 0.5, 0.1216], ["N", 0.5, 0.8333, 0.1216], ["N", 0.5, 0.3333, 0.1216], ["N", 0.6667, 0.6667, 0.1216], ["N", 0.8333, 1.0, 0.1216], ["N", 0.6667, 0.1667, 0.1216], ["N", 0.8333, 0.5, 0.1216], ["N", 0.0, 0.8333, 0.1216], ["N", 1.0, 0.3333, 0.1216], ["Ga", 0.1667, 0.6667, 0.1623], ["Ga", 0.3333, 1.0, 0.1623], ["Ga", 0.1667, 0.1667, 0.1623], ["Ga", 0.3333, 0.5, 0.1623], ["Ga", 0.5, 0.8333, 0.1623], ["Ga", 0.5, 0.3333, 0.1623], ["Ga", 0.6667, 0.6667, 0.1623], ["Ga", 0.8333, 1.0, 0.1623], ["Ga", 0.6667, 0.1667, 0.1623], ["Ga", 0.8333, 0.5, 0.1623], ["Ga", 0.0, 0.8333, 0.1623], ["Ga", 1.0, 0.3333, 0.1623], ["N", 0.0, 0.5, 0.1757], ["N", 0.1667, 0.8333, 0.1757], ["N", 0.0, 0.0, 0.1757], ["N", 0.1667, 0.3333, 0.1757], ["N", 0.3333, 0.6667, 0.1757], ["N", 0.3333, 0.1667, 0.1757], ["N", 0.5, 0.5, 0.1757], ["N", 0.6667, 0.8333, 0.1757], ["N", 0.5, 0.0, 0.1757], ["N", 0.6667, 0.3333, 0.1757], ["N", 0.8333, 0.6667, 0.1757], ["N", 0.8333, 0.1667, 0.1757], ["Ga", 0.0, 0.5, 0.2165], ["Ga", 0.1667, 0.8333, 0.2165], ["Ga", 0.0, 0.0, 0.2165], ["Ga", 0.1667, 0.3333, 0.2165], ["Ga", 0.3333, 0.6667, 0.2165], ["Ga", 0.3333, 0.1667, 0.2165], ["Ga", 0.5, 0.5, 0.2165], ["Ga", 0.6667, 0.8333, 0.2165], ["Ga", 0.5, 0.0, 0.2165], ["Ga", 0.6667, 0.3333, 0.2165], ["Ga", 0.8333, 0.6667, 0.2165], ["Ga", 0.8333, 0.1667, 0.2165], ["N", 0.1667, 0.6667, 0.2298], ["N", 0.3333, 1.0, 0.2298], ["N", 0.1667, 0.1667, 0.2298], ["N", 0.3333, 0.5, 0.2298], ["N", 0.5, 0.8333, 0.2298], ["N", 0.5, 0.3333, 0.2298], ["N", 0.6667, 0.6667, 0.2298], ["N", 0.8333, 1.0, 0.2298], ["N", 0.6667, 0.1667, 0.2298], ["N", 0.8333, 0.5, 0.2298], ["N", 0.0, 0.8333, 0.2298], ["N", 1.0, 0.3333, 0.2298], ["H", 0.3333, 1.0, 0.2511], ["H", 0.1667, 0.1667, 0.2511], ["H", 0.3333, 0.5, 0.2511], ["H", 0.5, 0.8333, 0.2511], ["H", 0.6667, 0.6667, 0.2511], ["H", 0.6667, 0.1667, 0.2511], ["H", 0.8333, 0.5, 0.2511], ["H", 0.0, 0.8333, 0.2511], ["H", 1.0, 0.3333, 0.2511], ["O", 0.1565, 0.316, 0.6231], ["La", 0.0383, 0.3406, 0.7124], ["O", 0.7797, 0.2972, 0.9109], ["O", 0.6174, 0.457, 0.9181], ["O", 0.5331, 0.6629, 0.7168], ["O", 0.0596, 0.695, 0.765], ["O", 0.3355, 0.0018, 0.8313], ["O", 0.1288, 0.9493, 0.6866], ["O", 0.6298, 0.9813, 0.6749], ["O", 0.1799, 0.8187, 0.6231], ["O", 0.6829, 0.3847, 0.622], ["O", 0.47, 0.4851, 0.9616], ["O", 0.6124, 0.3148, 0.8574], ["In", 0.8145, 0.4773, 0.9367], ["La", 0.3722, 0.2304, 0.8492], ["La", 0.3263, 0.5639, 0.8985], ["O", 0.2299, 0.0749, 0.7722], ["O", 0.6664, 0.8312, 0.6234], ["In", 0.7307, 0.6802, 0.7164], ["O", 0.5009, 0.1489, 0.6909], ["O", 0.3503, 0.1598, 0.962], ["La", 0.6977, 0.5571, 0.8765], ["O", 0.1642, 0.2462, 0.7363], ["O", 0.6788, 0.8211, 0.9637], ["In", 0.6732, 0.3203, 0.7154], ["In", 0.4959, 0.9335, 0.8153], ["In", 0.3383, 0.3428, 0.6419], ["La", 0.6786, 0.8877, 0.8773], ["O", 0.8627, 0.6917, 0.6232], ["O", 0.3561, 0.1161, 0.8958], ["O", 0.6031, 0.8258, 0.7993], ["In", 0.8419, 0.5802, 0.769], ["In", 0.7701, 0.0135, 0.7066], ["O", 0.79, 0.3582, 0.679], ["In", 0.0584, 0.8678, 0.6474], ["O", 0.7123, 0.6822, 0.7644], ["O", 0.1079, 0.4257, 0.8773], ["La", 0.0314, 0.3016, 0.8315], ["O", 0.5941, 0.0249, 0.8514], ["In", 0.9716, 0.1593, 0.6417], ["O", 0.8357, 0.6172, 0.8124], ["In", 0.5544, 0.7516, 0.7579], ["O", 0.8099, 0.1322, 0.9606], ["In", 0.1671, 0.6773, 0.9466], ["O", 0.5395, 0.7171, 0.9141], ["O", 0.8097, 0.5446, 0.7259], ["La", 0.119, 0.8279, 0.8121], ["In", 0.3445, 0.5725, 0.6972], ["O", 0.8311, 0.6627, 0.9595], ["La", 0.3649, 0.3397, 0.7741], ["O", 0.8783, 0.3977, 0.8444], ["In", 0.7368, 0.2214, 0.87], ["La", 0.6147, 0.1847, 0.647], ["O", 0.1107, 0.7606, 0.8563], ["In", 0.3945, 0.0406, 0.7652], ["O", 0.9233, 0.1743, 0.7862], ["O", 0.5946, 0.9387, 0.7365], ["O", 0.0303, 0.6751, 0.6695], ["O", 0.1557, 0.3285, 0.9574], ["In", 0.1702, 0.6321, 0.6459], ["O", 0.335, 0.8353, 0.7854], ["O", 0.7962, 0.7774, 0.9033], ["O", 0.157, 0.4788, 0.6752], ["La", 0.1022, 0.7384, 0.715], ["In", 0.0343, 0.5656, 0.8732], ["O", 0.7929, 0.3797, 0.7799], ["In", 0.5012, 0.8376, 0.6431], ["O", 0.4971, 0.5124, 0.6217], ["O", 0.4815, 0.987, 0.9645], ["O", 0.3591, 0.1824, 0.6253], ["O", 0.9933, 0.4973, 0.623], ["O", 0.8488, 0.8981, 0.725], ["In", 0.2136, 0.6182, 0.7738], ["O", 0.4158, 0.4472, 0.8706], ["O", 0.4113, 0.7295, 0.8601], ["La", 0.289, 0.1561, 0.7064], ["O", 0.6777, 0.3306, 0.9646], ["In", 0.4678, 0.9479, 0.7037], ["O", 0.4926, 0.9888, 0.6207], ["O", 0.572, 0.1091, 0.7894], ["O", 0.3835, 0.5692, 0.7739], ["O", 0.1387, 0.8349, 0.9611], ["La", 0.544, 0.1636, 0.932], ["In", 0.758, 0.7608, 0.8082], ["La", 0.3497, 0.9083, 0.8762], ["O", 0.8657, 0.1301, 0.8739], ["O", 0.3422, 0.6635, 0.6226], ["In", 0.6446, 0.641, 0.9403], ["O", 0.5544, 0.9765, 0.9077], ["In", 0.8482, 0.5183, 0.65], ["O", 0.0028, 0.9993, 0.625], ["La", 0.0081, 0.8632, 0.9219], ["O", 0.7342, 0.6195, 0.6754], ["O", 0.9198, 0.607, 0.9023], ["La", 0.0048, 0.0409, 0.7646], ["La", 0.4098, 0.5724, 0.828], ["O", 0.4943, 0.256, 0.7421], ["O", 0.8115, 0.1661, 0.6229], ["O", 0.7939, 0.2139, 0.7272], ["In", 0.7585, 0.1821, 0.7699], ["O", 0.1674, 0.5314, 0.8129], ["O", 0.2179, 0.7028, 0.9056], ["La", 0.952, 0.224, 0.9253], ["O", 0.5214, 0.3958, 0.8101], ["O", 0.9632, 0.9161, 0.8047], ["In", 0.5349, 0.8585, 0.9439], ["O", 0.344, 0.6818, 0.961], ["La", 0.306, 0.2737, 0.9317], ["In", 0.6762, 0.6656, 0.6394], ["O", 0.1988, 0.5816, 0.7298], ["O", 0.9937, 0.4952, 0.9596], ["O", 0.6588, 0.7057, 0.8461], ["O", 0.9535, 0.1449, 0.6838], ["O", 0.356, 0.7624, 0.6784], ["O", 0.0702, 0.0902, 0.9214], ["In", 0.7109, 0.3933, 0.8184], ["O", 0.3505, 0.3772, 0.6839], ["O", 0.3079, 0.9373, 0.7277], ["O", 0.2393, 0.3041, 0.8182]]}, "definitions": "The barrier for holes is the channel's valence edge less the insulator's, and that for electrons is the insulator's conduction edge less the channel's. By our own rule, the glass's valence edge passes over one filled level for every 20 anions, which in oxides usually puts it 0.2 to 0.7 eV under the highest, and with nitrogen can put it further. Its conduction edge passes over up to as many empty levels that are spread over fewer than ten atoms.", "run_times": ["r²SCAN and HSE06 on the channel's crystal (4 atoms): 11 s on 16 vCPUs (Intel Xeon).", "melt, quench and vibrations of the glass with PET-MAD, 6 runs (105 atoms): 1,956 to 1,993 s each on 4 vCPUs (AMD EPYC).", "r²SCAN relaxation of the glass in the DFT code, 6 runs (105 atoms): 412 to 1,468 s each on 16 vCPUs (Intel Xeon).", "levels of the glass in the DFT code, once with HSE06 and twice with dielectric-dependent PBE0, 6 runs (105 atoms): 427 to 1,311 s each on 16 vCPUs (Intel Xeon).", "melt and quench of the insulator on the channel with PET-MAD, 10 runs (287 atoms): 978 to 1,679 s each on 16 vCPUs (AMD EPYC).", "r²SCAN relaxation of the stack in the DFT code, 10 runs (377 atoms): 494 to 1,819 s each on 16 vCPUs (Intel Xeon)."]}